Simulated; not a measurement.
{"formula": "Cu2CdGeTe2Se2", "space_group": "Fmm2", "property": "dielectric response", "method": {"name": "r²SCAN perturbation theory for the field, and r²SCAN+rVV10 finite displacements for the vibrations, at 0 K", "program": "dft", "known_error": "In our tests against measurements, in r²SCAN, electronic permittivities were typically 5% off (81 crystals)."}, "notes": ["HSE06, or a U, can also open a gap in a crystal that is really a metal, and an insulator's response then doesn't apply to it.", "The remaining notes are on the crystal's structure and ground state.", "The ground state's two gaps alone don't show whether spin–orbit coupling has inverted the bands.", "r²SCAN+rVV10 puts Cu's and Ag's filled d levels too high, so such a compound's gap is typically 0.6 to 1.1 eV too narrow, and can close."], "values": {"static_permittivity": null, "electronic_permittivity": null, "ionic_permittivity": null, "refractive_index": null, "principal_refractive_indices": null, "birefringence": null, "reflectance_below_the_gap": null, "electronic_polarisability_Å3_per_formula_unit": null, "static_permittivity_tensor": null, "electronic_permittivity_tensor": null, "born_charges_e": null, "infrared_active_frequencies_cm-1": null, "permittivity_that_each_adds": null, "other_optical_frequencies_cm-1": null, "highest_polar_longitudinal_frequency_cm-1": null}, "structure": {"cell": {"a": 8.407, "b": 8.452, "c": 11.439}, "sites": [["Cu", "8b", 0.25, 0.25, 0], ["Cd", "4a", 0, 0, 0.2255], ["Ge", "4a", 0, 0, 0.732], ["Te", "8c", 0, 0.2381, 0.8752], ["Se", "8d", 0.2285, 0, 0.6016]], "relaxed_in": "r²SCAN+rVV10", "starting_structure": "a calculated one from the Open Quantum Materials Database"}, "ground_state": {"method": "r²SCAN+rVV10", "program": "dft", "energy_above_hull_meV_per_atom": 30, "magnetic_order": "none"}, "notes_on_the_results": {"notes": ["No permittivity is given. In r²SCAN+rVV10 the crystal has no gap, so it screens a steady field completely.", "The crystal has no gap in r²SCAN+rVV10, and a separate run found one of 0.61 eV in HSE06. Band gap in HSE06, with spin–orbit coupling: 0.50 eV, against 0.61 eV without it."]}}